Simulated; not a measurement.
{"formula": "Mg2SbN", "space_group": "P6_3/mmc", "property": "relaxed structure and formation energy", "method": {"name": "r²SCAN", "program": "dft", "known_error": "On compounds other than oxides and halides in our tests, it missed measured formation enthalpies by 0.06 eV per atom and volumes by 1.6% on average. Its competing phases and elements may have used any of our builds. Put on one zero, their energies agreed within 0.13 meV per atom in nine of ten, but about one magnetic run in fifty ended in another state."}, "notes": ["A learned potential took the relaxation's first steps, and DFT finished it. No distortion of lower symmetry was looked for, except any that an order of spins or orbitals brings, so the crystal may be unstable against one.", "The values with spin–orbit coupling rest on a further run, with no atom moved. All the others leave it out.", "The hull is built from a list of measured and predicted phases of these elements, in the same method. Most of those were relaxed by a learned potential and then loosely by DFT, which in a few left the potential's cell as it was.", "The states at the Fermi level are averaged over about 0.1 eV.", "The formation energy is relative to hcp Mg, rhombohedral Sb and N₂ molecules."], "values": {"formation_energy_eV_per_atom": -0.666, "energy_above_hull_meV_per_atom": 33, "cohesive_energy_eV_per_atom": 3.35, "band_gap_eV": 0.0, "states_at_fermi_level_per_eV_per_atom": 0.1, "unenhanced_sommerfeld_coefficient_mJ_per_K2_per_mol_of_atoms": 0.23, "density_g_per_cm3": 4.59, "volume_Å3_per_atom": 16.68, "magnetic_order": "none", "formation_energy_with_spin_orbit_eV_per_atom": -0.666, "band_gap_with_spin_orbit_eV": 0.0, "states_at_fermi_level_with_spin_orbit_per_eV_per_atom": 0.1, "dimensions_of_bonding": 3, "is_polar": false, "nearest_neighbours_Å": {"Mg–N": 2.13, "Mg–Sb": 3.24}, "neighbours": {"Mg": "3 N at 2.13 Å, 9 Mg (3 at 2.76 and 6 at 3.25 Å) and 3 Sb at 3.24 Å", "Sb": "6 Mg at 3.24 Å and 6 Sb at 3.25 Å [anticuboctahedron]", "N": "6 Mg at 2.13 Å [NMg₆ octahedron, angles 81 to 99°]"}, "lowest_mixture_of_other_formulas": [{"formula": "Mg3N2", "space_group": "Ia-3", "share_of_atoms": 0.417, "formation_energy_eV_per_atom": -0.922, "structure_is_from": "the Materials Project"}, {"formula": "Mg3SbN", "space_group": "Pm-3m", "share_of_atoms": 0.417, "formation_energy_eV_per_atom": -0.757, "structure_is_from": "the Materials Project"}, {"formula": "Sb", "share_of_atoms": 0.167}], "energy_above_that_mixture_meV_per_atom": 33}, "structure": {"cell": {"a": 3.248, "c": 14.603}, "sites": [["Mg", "4f", "1/3", "2/3", 0.5692], ["Sb", "2c", "1/3", "2/3", 0.25], ["N", "2a", 0, 0, 0]], "relaxed_in": "r²SCAN", "before_relaxation": {"source": "a calculated one, made by putting other elements into a structure from the Materials Project or the Crystallography Open Database and relaxing it with the learned potential PET-OMat", "space_group": "P6_3/mmc", "cell": {"a": 3.291, "c": 14.592}, "sites": [["Mg", "4f", "1/3", "2/3", 0.5702], ["Sb", "2c", "1/3", "2/3", 0.25], ["N", "2a", 0, 0, 0]]}}, "notes_on_the_results": {"notes": ["Through its 3 N, Mg shares edges with 3 Mg, and corners with 9 Mg (Mg–N–Mg 99 to 180°). That count leaves out Sb.", "Another structure of this formula, one from Alexandria in space group R-3m, lies 2 meV per atom above the crystal, which counts as a tie, and has nearly the same volume.", "No moments survive from a start with parallel spins."]}, "run_times": {"relaxation_and_ground_state": ["The learned potential PET-MAD, first guess at the structure, which DFT may not use (8 atoms): 12 s on 4 vCPUs (AMD EPYC).", "r²SCAN single point, 4 runs (8 atoms): from 6 s (363 k-points, light settings) to 12 s (900 k-points) on 4 vCPUs (Intel Xeon), summing to 38 s.", "r²SCAN relaxation (8 atoms, 432 k-points, 5 steps): 12 s on 4 vCPUs (Intel Xeon 6975P-C).", "r²SCAN single point with band energies (8 atoms, 432 k-points, bands at 150 k-points): 30 s on 4 vCPUs (AMD EPYC 7R43).", "r²SCAN single point with density of states (8 atoms, 162 k-points, 1,296-point k-mesh for the density of states): 9 s on 4 vCPUs (Intel Xeon Platinum 8488C).", "r²SCAN+SOC single point with density of states (8 atoms, 162 k-points, 1,296-point k-mesh for the density of states): 20 s on 4 vCPUs (AMD EPYC 9R45).", "Together these used 8.1 vCPU-minutes."]}}